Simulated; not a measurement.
{"formula": "Cs2SrCd2O4", "space_group": "C2/m", "property": "relaxed structure and formation energy", "method": {"name": "r²SCAN", "program": "dft", "known_error": "On oxides and halides in our tests, it missed measured formation enthalpies by 0.07 eV per atom and volumes by 1% on average. Its competing phases and elements may have used any of our builds. Put on one zero, their energies agreed within 0.13 meV per atom in nine of ten, but about one magnetic run in fifty ended in another state."}, "notes": ["A learned potential took the relaxation's first steps, and DFT finished it. No distortion of lower symmetry was looked for, except any that an order of spins or orbitals brings, so the crystal may be unstable against one.", "The hull is built from a list of measured and predicted phases of these elements, in the same method. Most of those were relaxed by a learned potential and then loosely by DFT, which in a few left the potential's cell as it was.", "A label such as O1 counts that element's sites, in the structure's order.", "The formation energy is relative to bcc Cs, fcc Sr (ferromagnetic in r²SCAN, unlike the real metal; the moments lower that metal by about 8 meV per Sr atom), hcp Cd and O₂ molecules.", "Our list of phases has no other structure of this formula, so none was compared.", "The gap of an oxide of Zn, Cd, In or tetravalent Sn in r²SCAN is often half the real one."], "values": {"formation_energy_eV_per_atom": -1.638, "energy_above_hull_meV_per_atom": 0, "cohesive_energy_eV_per_atom": 3.49, "band_gap_eV": 1.94, "gap_is_direct": false, "least_direct_gap_eV": 1.96, "density_g_per_cm3": 5.56, "volume_Å3_per_atom": 21.31, "magnetic_order": "none", "dimensions_of_bonding": 3, "is_polar": false, "nearest_neighbours_Å": {"Cd–O": 2.1, "Sr–O": 2.57, "Cs–O": 2.92}, "neighbours": {"Cs": "5 O (1 at 2.92, 2 at 3.09 and 2 at 3.10 Å)", "Sr": "6 O (2 at 2.57 and 4 at 2.58 Å) [SrO₆ octahedron, angles 83 to 97°]", "Cd": "4 O (1 at 2.10, 1 at 2.15 and 2 at 2.35 Å) [CdO₄, with angles of 93, 101, 111 and 156°]", "O1": "3 Cd (1 at 2.15 and 2 at 2.35 Å), 1 Sr at 2.57 Å and 2 Cs at 3.09 Å", "O2": "1 Cd at 2.10 Å, 2 Sr at 2.58 Å and 3 Cs (1 at 2.92 and 2 at 3.10 Å)"}, "shortest_distances_of_other_pairs_Å": {"Cd–Cd": 3.11, "Sr–Cd": 3.32, "Cs–Cd": 3.73, "Cs–Cs": 3.87, "Sr–Sr": 3.87}, "lowest_mixture_of_other_formulas": [{"formula": "Cs2Cd3O4", "space_group": "C2/c", "share_of_atoms": 0.5, "formation_energy_eV_per_atom": -1.258, "structure_is_by_analogy": true}, {"formula": "Cs2CdO2", "space_group": "Pbcn", "share_of_atoms": 0.278, "formation_energy_eV_per_atom": -1.234, "structure_is_by_analogy": true}, {"formula": "SrO", "space_group": "Fm-3m", "share_of_atoms": 0.222, "formation_energy_eV_per_atom": -2.976, "structure_is_from": "the Materials Project"}], "energy_above_that_mixture_meV_per_atom": -5}, "structure": {"cell": {"a": 13.7, "b": 3.87, "c": 9.686, "beta": 131.66}, "sites": [["Cs", "4i", 0.1665, 0, 0.7686], ["Sr", "2a", 0, 0, 0], ["Cd", "4i", 0.3668, 0, 0.6347], ["O", "4i", 0.217, 0, 0.338], ["O", "4i", 0.4412, 0, 0.1097]], "relaxed_in": "r²SCAN", "before_relaxation": {"source": "a guess, made by putting other elements into another crystal's structure, and relaxing or resizing it with learned potentials", "space_group": "C2/m", "cell": {"a": 13.769, "b": 3.868, "c": 9.626, "beta": 131.56}, "sites": [["Cs", "4i", 0.169, 0, 0.77], ["Sr", "2a", 0, 0, 0], ["Cd", "4i", 0.3679, 0, 0.6316], ["O", "4i", 0.2137, 0, 0.3359], ["O", "4i", 0.4418, 0, 0.1108]]}}, "notes_on_the_results": {"notes": ["Through its 6 O, Sr shares edges with 2 Sr and 4 Cd, and corners with 2 Cd. Through its 4 O, Cd shares edges with 2 Sr and 2 Cd, and corners with 1 Sr and 2 Cd (Cd–O–Cd 111°). That count leaves out Cs.", "The relaxed crystal is itself among the listed phases, one built by analogy with a form of Rb₂SrCd₂O₄.", "No moments survive from a start with parallel spins.", "The band gap is indirect, from a point near k = (1, 0.27, −0.5) to Γ. The least direct gap lies at Γ. Here k is in the reciprocal axes of the conventional cell."]}, "run_times": {"relaxation_and_ground_state": ["The learned potential PET-MAD, first guess at the structure, which DFT may not use (9 atoms): 10 s on 4 vCPUs (Intel Xeon).", "r²SCAN single point, 2 runs (9 atoms): 9 s (48 k-points, spin-polarised) and 11 s (225 k-points) on 4 vCPUs (AMD EPYC).", "r²SCAN relaxation (9 atoms, 48 k-points, 5 steps): 14 s on 4 vCPUs (AMD EPYC).", "r²SCAN single point with band energies, 2 runs (9 atoms, 48 k-points): 7 s (bands at 13 k-points) and 17 s (bands at 105 k-points) on 4 vCPUs (AMD EPYC).", "Together these used 4.5 vCPU-minutes."]}}